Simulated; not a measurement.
{"formula": "C14H10O2", "space_group": "P-1", "property": "refractive index and optical absorption", "method": {"name": "r²SCAN+rVV10 by independent particles, moved to HSE06's gap, without excitons, local fields, phonons or spin–orbit coupling", "program": "dft", "known_error": "In our tests on three crystals of molecules or rare-gas atoms the refractive index was 6 to 9% too high, partly because their relaxed cells are denser than the measured ones."}, "notes": ["Local fields, which are strong in a molecule or a molecular ion, would lower the index most along its bonds, and can halve the birefringence, though they hardly changed a carbonate's.", "The onsets rest on HSE06's gap, which is too narrow in such crystals, and leave out excitons, which lower a real edge and so take back much of that error, or reverse it. In our two tests, that gap lay 0.3 and 0.4 eV above the measured edge of absorption.", "Coordinates of k are in the reciprocal axes of the conventional cell.", "The remaining notes are on the crystal's structure and ground state.", "In a crystal of molecules, the gap in r²SCAN+rVV10 was typically 35 to 45% narrower than by G₀W₀ in our tests."], "values": {"refractive_index_at_long_wavelengths": 1.88, "electronic_permittivity": 3.54, "refractive_index_at_589_nm": 1.97, "refractive_index_at_589_nm_by_polarisation": {"at 50° from a": 1.53, "at 40° from c": 2.11, "at 36° from b": 2.21}, "birefringence_at_long_wavelengths": 0.579, "birefringence_at_589_nm": 0.684, "abbe_number": 12, "onset_of_direct_absorption_at_1_per_μm_eV": 3.33, "onset_above_band_gap_eV": 0.0, "onset_of_direct_absorption_at_10_per_μm_eV": 3.49, "direct_absorption_at_589_nm_per_μm": 0, "efficiency_of_an_ideal_solar_cell_0.5_μm_thick_by_direct_absorption_percent": 2.1}, "structure": {"cell": {"a": 8.108, "b": 8.16, "c": 8.572, "alpha": 93.87, "beta": 116.84, "gamma": 103.92}, "sites": [["C", "2i", 0.1436, 0.2906, 0.1839], ["C", "2i", 0.1727, 0.3577, 0.0516], ["C", "2i", 0.189, 0.1399, 0.2259], ["C", "2i", 0.2042, 0.904, 0.5683], ["C", "2i", 0.2193, 0.9454, 0.4192], ["C", "2i", 0.2457, 0.277, 0.9576], ["C", "2i", 0.2563, 0.7633, 0.6328], ["C", "2i", 0.257, 0.0533, 0.1325], ["C", "2i", 0.2794, 0.3576, 0.8183], ["C", "2i", 0.2857, 0.1251, -0.0007], ["C", "2i", 0.2856, 0.8474, 0.3331], ["C", "2i", 0.3013, 0.8939, 0.1772], ["C", "2i", 0.3233, 0.6633, 0.549], ["C", "2i", 0.3382, 0.7059, 0.4018], ["H", "2i", 0.0895, 0.3538, 0.2578], ["H", "2i", 0.1444, 0.4786, 0.0221], ["H", "2i", 0.1422, 0.3371, 0.6958], ["H", "2i", 0.1527, 0.9833, 0.6311], ["H", "2i", 0.2496, 0.7341, 0.7519], ["H", "2i", 0.3476, 0.0612, 0.9341], ["H", "2i", 0.3739, 0.3043, 0.7859], ["H", "2i", 0.3469, 0.4969, 0.8663], ["H", "2i", 0.3666, 0.5547, 0.6018], ["H", "2i", 0.3919, 0.6323, 0.3357], ["O", "2i", 0.1664, 0.0856, 0.3638], ["O", "2i", 0.3487, 0.8057, 0.0915]], "relaxed_in": "r²SCAN+rVV10", "starting_structure": "a measured one from the Crystallography Open Database"}, "ground_state": {"method": "r²SCAN+rVV10", "program": "dft", "energy_above_hull_meV_per_atom": 187, "magnetic_order": "none"}, "notes_on_the_results": {"notes": ["Every transition is moved up by 0.69 eV, which makes the least direct gap 3.33 eV, as in HSE06. That is also its band gap.", "The transition across r²SCAN+rVV10's least direct gap, at the zone-boundary point k = (0, 0.5, −0.5), is weak: its Kane energy 2|p|²/m is 0.64 eV, as a mean over polarisations. The first transition at that point whose mean Kane energy is 1 eV or more lies 1.17 eV higher.", "Some polarisation reaches 1 per μm at 3.33 eV, and at 4.16 eV all of them do, a spread of 0.83 eV. The first polarisation lies at 33° from b and the last nearly perpendicular to the bc plane, 74° apart.", "Up to 10 eV, the mean ε₂, smoothed by 0.1 eV, has peaks of 2.3 at 3.8 eV, 4.7 at 4.7 eV, 4.0 at 6.7 eV and 0.96 at 8.2 eV.", "The remaining notes are on the crystal's structure and ground state.", "Its volume ends 7% smaller than in the measured structure from which it began. The calculation leaves out thermal and zero-point expansion."]}, "run_times": {"this_property": ["HSE06 single point with band energies (52 atoms, 3×3×3 k-mesh, bands at 7 k-points): 30 s on 32 vCPUs (Intel Xeon).", "r²SCAN+rVV10 single point with independent-particle optics (52 atoms, 48 k-points, 199 bands, k·p interpolation between the k-points): 30 s on 16 vCPUs (AMD EPYC).", "r²SCAN+rVV10 single point with independent-particle optics (52 atoms, 48 k-points, 1 k-point for the optics, 72 empty bands): 28 s on 16 vCPUs (AMD EPYC).", "Together these used 31 vCPU-minutes."]}}